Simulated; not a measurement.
{"formula": "Nb3Br8", "space_group": "R-3m", "property": "the optical frequencies, with the atoms that move in each", "method": {"name": "lattice dynamics at Γ, starting from the crystal as relaxed in rVV10", "program": "VASP 6.6.1", "run_in": "rVV10", "as_run": ["VASP calculated the vibrations at Γ from displacements in rVV10, for the relaxed crystal."], "in_general": "The harmonic frequencies at the zone centre of the primitive cell are calculated in the ground state's own method and magnetic order, for a metal or an insulator. They leave out the longitudinal shift, anharmonicity and the rest of the zone, so they can't show that a crystal is stable. Against 15 or more crystals' measurements, r²SCAN's and HSE06's highest frequency was typically 2 or 3% off, more if soft. Our DFT code gives the force constants, or VASP the forces on displaced atoms, from which our own scripts take them. The scripts impose the crystal's symmetry and the acoustic sum rule, and find the modes."}, "notes": ["VASP calculated the vibrations at Γ from displacements in rVV10, for the relaxed crystal."], "structure": {"cell": {"a": 7.177, "c": 38.984}, "sites": [["Nb", "18h", 0.1346, 0.8654, 0.4157], ["Br", "6c", 0, 0, 0.214], ["Br", "6c", 0, 0, 0.364], ["Br", "18h", 0.1633, 0.8367, 0.9552], ["Br", "18h", 0.1671, 0.8329, 0.5388]], "relaxed_in": "rVV10", "starting_structure": "a measured one from the Crystallography Open Database"}, "values": {"lowest_optical_vibration_at_Γ_in_cm⁻¹": 20, "highest_vibration_at_Γ_without_the_longitudinal_shift_in_cm⁻¹": 291}, "notes_on_the_results": {"notes": ["Optical vibrations at Γ in cm⁻¹, each with the element that has the largest share of its kinetic energy: 20 (×2, 67% Br), 49 (68% Br), 69 (×2, 98% Br), 69 (×2, 99% Br), 81 (×2, 91% Br), 84 (72% Br), 88 (71% Br), 89 (×2, 89% Br), 110 (×2, 86% Br), 114 (×2, 88% Br), 115 (97% Br), 115 (99% Br), 120 (99% Br), 123 (99% Br), 124 (×2, 89% Br), 125 (×2, 91% Br), 130 (100% Br), 132 (100% Br), 133 (94% Br), 136 (91% Br), 138 (×2, 92% Br), 139 (×2, 90% Br), 149 (×2, 88% Br), 150 (×2, 84% Br), 160 (97% Br), 162 (96% Br), 170 (×2, 94% Br), 171 (×2, 96% Br), 182 (84% Br), 187 (×2, 62% Nb), 187 (×2, 61% Nb), 190 (87% Br), 201 (71% Nb), 202 (72% Nb), 233 (×2, 78% Nb), 235 (×2, 77% Nb), 258 (79% Nb), 260 (82% Nb), 263 (×2, 67% Nb), 265 (×2, 67% Nb), 283 (60% Nb), 291 (59% Nb).", "Each element's frequency in cm⁻¹, if one of its atoms moved in every primitive cell, all in step, with the other atoms held, as a root mean square over sites and directions: Nb 207 and Br 141. The root mean square of all the frequencies at Γ, with the three acoustic ones as zero, is 162 cm⁻¹."]}, "run_times": {"this_calculation": ["VASP, rVV10 forces in one displaced cell for Γ phonons, 16 runs (22 atoms, 196 k-points): 18 to 79 min each on 16 vCPUs, summing to 9.2 h."]}}